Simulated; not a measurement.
{"formula": "Ba2MnSe2F2", "space_group": "P-4m2", "property": "orbital make-up of the electronic states", "method": {"name": "r²SCAN, with Löwdin's projections of the states", "program": "our DFT code", "known_error": "In our tests on 61 crystals, our DFT code and VASP agreed within 0.05 eV on a centre and 1 point on a share nine times in ten, but another choice of orbitals often changes a share by 10 to 60% of itself, and typically moves a centre by 0.1 eV, or by 0.3 for an early metal's d and 0.7 for a metal's p."}, "notes": ["Our DFT code projects the states on free atoms' orbitals, made orthogonal by Löwdin's method, and our own script averages over energy, so counts and shares are approximate.", "A shell's centre is the mean energy of the middle 80% of its filled states, over all its element's atoms, and its marks are the means around their 10% and 90% points. Its count includes its share of the bonds, so a formally empty shell has one too.", "What a shell has below the lowest energy that is counted, as in the 2s bands of N, O and F, is left out, so its count can be short.", "Energies are from the valence-band top, and states are counted down to −12 eV, or −17 for Ba 5p. A shell may have gaps between its marks, so its centre is a mean and needn't be a level. Weight in a distant band can pull a mark far out, and the centre too.", "The shares of the highest filled and the lowest empty state are means over any states that are degenerate with them. Those within 0.3 eV can differ, since a flatter band nearby can outweigh that state.", "The rest of the states lies in shells that aren't named, such as most elements' outer s, or in no orbital, as between the atoms. Most metals' empty p shells aren't projected on, so their neighbours' counts and shares take in part of that weight.", "The empty d shell of Ba is projected on for the shares, and not for the counts.", "The d shell of Ba is wide enough to take in part of the neighbours' states, so its weight in the filled states can be too high.", "These states are calculated without spin–orbit coupling, which would split Ba 5p and Se 4p.", "The remaining notes are on the crystal's structure and ground state.", "r²SCAN can choose the wrong magnetic order, or give one to a crystal that really has none."], "caution": "The crystal's structure or ground state is in some doubt; see the notes after the results.", "structure": {"cell": {"a": 4.242, "c": 9.375}, "sites": [["Ba", "2g", 0, 0.5, 0.3337], ["Mn", "1a", 0, 0, 0], ["Se", "2g", 0, 0.5, 0.8447], ["F", "1c", 0.5, 0.5, 0.5], ["F", "1d", 0, 0, 0.5]], "relaxed_in": "r²SCAN", "starting_structure": "a calculated one from the Open Quantum Materials Database"}, "values": {"filled_shells": {"Ba 5p": {"electrons_per_atom": 6.0, "centre_eV": -12.02, "lower_mark_eV": -12.6, "upper_mark_eV": -10.8}, "Mn 3d": {"electrons_per_atom": 5.4, "centre_eV": -2.29, "lower_mark_eV": -3.1, "upper_mark_eV": -0.4}, "Se 4p": {"electrons_per_atom": 5.2, "centre_eV": -1.47, "lower_mark_eV": -3.1, "upper_mark_eV": -0.2}, "F 2p": {"electrons_per_atom": 5.7, "centre_eV": -4.58, "lower_mark_eV": -4.9, "upper_mark_eV": -4.2}}, "shares_within_0.3_eV_of_the_valence_band_top_percent": {"Se 4p": 69, "Mn 3d": 20, "Ba 5d": 7, "F 2p": 1, "the rest": 3}, "shares_within_0.3_eV_of_the_conduction_band_bottom_percent": {"Mn 3d": 61, "Ba 5d": 14, "Se 4p": 2, "F 2p": 1, "the rest": 22}, "shares_of_the_highest_filled_state_percent": {"Se 4p": 79, "Mn 3d": 10, "Ba 5d": 10, "the rest": 1}, "shares_of_the_lowest_empty_state_percent": {"Mn 3d": 52, "Ba 5d": 19, "Se 4p": 1, "the rest": 28}}, "ground_state": {"method": "r²SCAN", "program": "our DFT code", "energy_above_hull_meV_per_atom": 7, "magnetic_order": "antiferromagnetic"}, "notes_on_the_results": {"notes": ["The highest energy at which Ba 5p holds most of the states is −11.77 eV, and the next band begins 0.20 eV above that.", "The remaining notes are on the crystal's structure and ground state.", "Without a U, the gap in r²SCAN of a compound with moments on an open d shell can be several times too narrow."]}, "run_times": {"this_property": ["Our DFT code, r²SCAN single point with density of states, 2 runs (14 atoms, 5×5×5 k-mesh, 10×10×10 k-mesh for the density of states, spin-polarised): 1.7 min each on 16 vCPUs (AMD EPYC).", "Of these, the runs added for the analysis of the shells (methods run: r²SCAN) used 27 vCPU-minutes.", "Of these, the runs added for the analysis of the band edges (methods run: r²SCAN) used 27 vCPU-minutes.", "A calculation may also rest on runs that weren't added for it."]}}